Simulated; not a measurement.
{"formula": "AuSn4Sb2", "space_group": "C2/m", "property": "relaxed structure and formation energy", "method": {"name": "r²SCAN+rVV10", "program": "dft"}, "notes": ["A learned potential took the relaxation's first steps, and DFT finished it. No distortion of lower symmetry was looked for, except any that an order of spins or orbitals brings, so the crystal may be unstable against one.", "The values with spin–orbit coupling rest on a further run, with no atom moved. All the others leave it out.", "The hull is built from a list of measured and predicted phases of these elements, in the same method. Most of those were relaxed by a learned potential and then loosely by DFT, which in a few left the potential's cell as it was.", "In our tests the cohesive energies of 22 transition metals missed by 0.4 eV per atom on average, and a compound carries its elements' errors in proportion.", "The states at the Fermi level are averaged over about 0.1 eV.", "A label such as Sn1 counts that element's sites, in the structure's order.", "The formation energy is relative to fcc Au, grey Sn and rhombohedral Sb.", "Our list of phases has no other structure of this formula, so none was compared."], "structure": {"cell": {"a": 12.803, "b": 4.219, "c": 7.89, "beta": 109.79}, "sites": [["Au", "2a", 0, 0, 0], ["Sn", "4i", 0.1255, 0, 0.3468], ["Sn", "4i", 0.3513, 0, 0.0248], ["Sb", "4i", 0.3622, 0, 0.4026]], "relaxed_in": "r²SCAN+rVV10", "before_relaxation": {"source": "a calculated one from the Alexandria database", "space_group": "C2/m", "cell": {"a": 12.956, "b": 4.259, "c": 8.003, "beta": 109.68}, "sites": [["Au", "2a", 0, 0, 0], ["Sn", "4i", 0.1267, 0, 0.3495], ["Sn", "4i", 0.3482, 0, 0.0163], ["Sb", "4i", 0.363, 0, 0.3967]]}}, "values": {"formation_energy_eV_per_atom": 0.044, "energy_above_hull_meV_per_atom": 98, "cohesive_energy_eV_per_atom": 3.28, "band_gap_eV": 0.0, "states_at_fermi_level_per_eV_per_atom": 0.34, "unenhanced_sommerfeld_coefficient_mJ_per_K2_per_mol_of_atoms": 0.8, "density_g_per_cm3": 7.58, "volume_Å3_per_atom": 28.64, "magnetic_order": "none", "formation_energy_with_spin_orbit_eV_per_atom": 0.039, "band_gap_with_spin_orbit_eV": 0.0, "states_at_fermi_level_with_spin_orbit_per_eV_per_atom": 0.34, "dimensions_of_bonding": 3, "is_polar": false, "nearest_neighbours_Å": {"Au–Sn": 2.66, "Sn–Sb": 2.86}, "neighbours": {"Au": "6 Sn (2 at 2.66 and 4 at 2.89 Å) [octahedron, angles 84 to 96°]", "Sn1": "1 Au at 2.66 Å and 3 Sb (2 at 2.86 and 1 at 2.91 Å)", "Sn2": "2 Au at 2.89 Å, 1 Sb at 2.94 Å and 2 Sn at 3.26 Å", "Sb": "4 Sn (2 at 2.86, 1 at 2.91 and 1 at 2.94 Å) and 1 Sb at 3.34 Å"}, "lowest_mixture_of_other_formulas": [{"formula": "AuSnSb", "space_group": "Pbca", "share_of_atoms": 0.429, "formation_energy_eV_per_atom": -0.118, "structure_is_by_analogy": true}, {"formula": "SnSb", "space_group": "C2/m", "share_of_atoms": 0.286, "formation_energy_eV_per_atom": -0.014, "structure_is_by_analogy": true}, {"formula": "Sn", "share_of_atoms": 0.286}], "energy_above_that_mixture_meV_per_atom": 98}, "notes_on_the_results": {"notes": ["No moments survive from a start with parallel spins."], "on_the_method": {"known_error": "On compounds with a large volume per atom in our tests, it missed measured formation enthalpies by 0.06 eV per atom and volumes by 1.7% on average. Its competing phases and elements may have used any of our builds. Put on one zero, their energies agreed within 0.13 meV per atom in nine of ten, but about one magnetic run in fifty ended in another state."}}, "run_times": {"relaxation_and_ground_state": ["The learned potential PET-MAD, first guess at the structure, which DFT may not use (7 atoms): 14 s on 4 vCPUs (Intel Xeon).", "r²SCAN+rVV10 single point, 2 runs (7 atoms): 6 s (60 k-points, spin-polarised) and 13 s (200 k-points, light settings) on 4 vCPUs.", "r²SCAN+rVV10 single point, 2 runs (7 atoms): 10 s (525 k-points) and 10 s (200 k-points, spin-polarised, light settings) on 16 vCPUs (AMD EPYC).", "r²SCAN+rVV10 relaxation (7 atoms, 200 k-points, 8 steps): 18 s on 16 vCPUs (AMD EPYC).", "r²SCAN+rVV10 single point with band energies (7 atoms, 240 k-points, bands at 325 k-points): 18 s on 16 vCPUs (AMD EPYC).", "r²SCAN+rVV10 single point with density of states (7 atoms, 108 k-points, 864-point k-mesh for the density of states): 9 s on 16 vCPUs (AMD EPYC).", "r²SCAN+rVV10+SOC single point with density of states (7 atoms, 108 k-points, 864-point k-mesh for the density of states): 31 s on 16 vCPUs (AMD EPYC).", "Together these used 28 vCPU-minutes."]}}